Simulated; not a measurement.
{"formula": "La6RuCl11", "space_group": "C2/m", "property": "refractive index and optical absorption", "method": {"name": "r²SCAN+rVV10 by independent particles, moved to HSE06's gap, without excitons, local fields, phonons or spin–orbit coupling", "program": "dft", "known_error": "Our tests don't cover a spectrum that fails its checks."}, "notes": ["The remaining notes are on the crystal's structure and ground state.", "r²SCAN+rVV10 can choose the wrong magnetic order, or give one to a crystal that really has none."], "caution": "Some of these results are doubtful; see the notes after them.", "structure": {"cell": {"a": 10.429, "b": 12.886, "c": 7.453, "beta": 95.26}, "sites": [["La", "4i", 0.1933, 0, 0.2353], ["La", "8j", 0.1405, 0.1545, 0.7687], ["Ru", "2a", 0, 0, 0], ["Cl", "2c", 0, 0, 0.5], ["Cl", "4i", 0.3124, 0, 0.6323], ["Cl", "8j", 0.1234, 0.2181, 0.3612], ["Cl", "8j", 0.1497, 0.3555, 0.9435]], "relaxed_in": "r²SCAN+rVV10", "starting_structure": "a guess, made by putting other elements into another crystal's structure, and relaxing or resizing it with learned potentials"}, "values": {"refractive_index_at_589_nm": null, "onset_of_direct_absorption_at_1_per_μm_eV": null}, "ground_state": {"method": "r²SCAN+rVV10", "program": "dft", "energy_above_hull_meV_per_atom": 0, "magnetic_order": "ferromagnetic", "kind_of_order_is_decided_in_this_method": false}, "notes_on_the_results": {"notes": ["The unshifted direct gap is under 0.15 eV. The dipoles grow as one over that gap, and a shift doesn't shrink them, so the absorption near the edge can be far too high. So none of the figures in these notes is given as a value.", "Optical spectrum by independent particles, in the DFT code with r²SCAN+rVV10, without excitons, local fields, phonons or spin–orbit coupling. Every transition is moved up by 0.33 eV, which makes the least direct gap 0.46 eV, as in HSE06. That is also its band gap.", "The transition across r²SCAN+rVV10's least direct gap, at Γ, is forbidden or nearly so: its Kane energy 2|p|²/m is under 0.01 eV. No transition at that point up to 3.0 eV higher has a mean Kane energy of 1 eV.", "Averaged over polarisations, absorption reaches 1 per μm (10⁴ cm⁻¹) at 0.56 eV, which is 0.09 eV above the band gap of 0.46 eV, and 10 per μm at 1.32 eV. At 589 nm (2.10 eV) it is 9.2 per μm.", "Some polarisation reaches 1 per μm at 0.51 eV, but from 0.66 to 1.20 eV none does, and only at 1.52 eV do they all. So no spread is given. The first polarisation lies at 28° from a and the last along b, 90° apart. In between, the strongest absorption falls back to 0.00 per μm, at 1.12 eV.", "Up to 7 eV, the mean ε₂, smoothed by 0.1 eV, has 5 peaks, of which the lowest in energy and the most prominent are 0.54 at 0.6 eV, 3.1 at 1.4 eV, 3.3 at 1.8 eV and 4.1 at 4.8 eV.", "With the ions held, the mean permittivity is 6.50 in the static limit, for a long-wave index of 2.55 and a birefringence of 0.226. At 589 nm the mean refractive index is 2.46 (2.42 along c, 2.40 along b and 2.58 perpendicular to the bc plane), with a birefringence of 0.183. That photon's energy lies above the direct gap, so the index there is the real part of a complex one, and can change fast with the wavelength. The mean index rises by 0.4057 from 656 to 486 nm, for an Abbe number of 3.6, which doesn't count, since the crystal absorbs at or near those wavelengths.", "Sunlight (AM1.5G) offers 66.8 mA/cm² above the band gap of 0.46 eV, of which a film 500 nm thick on a mirror, with no reflection at its front, absorbs 45.9. With only the radiative loss of a perfect absorber with that gap, the film's efficiency would be 8.5%.", "The shift exceeds the gap that it corrects, so the strength of the absorption near the edge is uncertain. In a magnet one shift for all transitions is crude, and those within an ion's own shell, which colour many such crystals, are missing. r²SCAN+rVV10 misplaces the f levels of La, so the transitions from or to them are unreliable.", "The remaining notes are on the crystal's structure and ground state.", "The magnetic order is undecided, since a rougher run with opposed spins, which are slight within the atomic spheres, ended near or below parallel spins and wasn't followed up.", "In r²SCAN+rVV10, a gap as narrow as this crystal's is often half the real one, or less."]}, "run_times": {"this_property": ["HSE06 single point, 2 runs (18 atoms, 16 k-points, spin-polarised): 42 to 62 s each on 16 vCPUs.", "PBEsol+U single point (18 atoms, 8 k-points, spin-polarised): 17 s on 4 vCPUs (Intel Xeon).", "HSE06 single point with band energies (18 atoms, 16 k-points, bands at 5 k-points, spin-polarised): 44 s on 16 vCPUs (AMD EPYC).", "r²SCAN+rVV10 single point with independent-particle optics (18 atoms, 80 k-points, 246 bands, k·p interpolation between the k-points, spin-polarised): 2.1 min on 16 vCPUs (Intel Xeon).", "r²SCAN+rVV10 single point with independent-particle optics (18 atoms, 80 k-points, 1 k-point for the optics, 101 empty bands, spin-polarised): 2.2 min on 16 vCPUs (Intel Xeon).", "Together these used 1.8 vCPU-hours."]}}